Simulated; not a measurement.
{"formula": "Hf5AgSn3", "space_group": "P6_3/mcm", "property": "optical response and colour of a metal", "method": {"name": "r²SCAN", "program": "dft", "known_error": "In our tests on 21 metals, its reflectance near 633 nm missed the measured one by 4 percentage points in the median, but by 19 to 28 in copper, TiN and AuAl₂, and in an earlier test by 38 in VN."}, "notes": ["The spectrum is that of independent particles, without local fields or spin–orbit coupling. The free electrons' damping isn't calculated, but taken as 0.1 eV. The transitions between bands are smeared by 0.1 eV, and their lifetimes, which would smooth peaks and dips, are left out.", "A reflectance is a flat surface's at normal incidence, and the colour is that of its mirror reflection in daylight. They and ε are means over polarisations. The film is free-standing and has that mean ε, and the sunlight is AM1.5G. The sphere is far smaller than the wavelength, and a value for a range is a mean over photon energy.", "The lowest plasmon is taken as the first energy at which ε₁ rises through zero with an ε₂ under 2, or under 5 if that zero is sharp. The strongest peak of energy loss can lie far higher. Over 8 eV ε₁ often grazes zero, so the plasmon can be many eV wide, and another zero could have counted. Its energy hasn't been tested against measurement."], "values": {"unscreened_plasma_energy_of_free_electrons_eV": 2.85, "least_unscreened_plasma_energy_over_polarisations_eV": 1.75, "polarisation_of_plasmon_and_onset": "along c", "lowest_plasmon_eV": 15.81, "interband_onset_eV": null, "reflectance_percent": {"450 nm": 46, "550 nm": 48, "633 nm": 51, "650 nm": 52}, "permittivity_at_633_nm": {"ε1": 1.7, "ε2": 18}, "interband_ε2": {"0.5 eV": 56, "0.75 eV": 33, "1 eV": 26, "1.25 eV": 28, "1.5 eV": 21, "2 eV": 18, "3 eV": 12, "5 eV": 12}, "colour_CIELAB": {"L*": 75, "a*": 1, "b*": 3, "C*": 3}, "sunlight_absorbed_by_an_opaque_piece_percent": 46, "daylight_through_a_10_nm_film_percent": 27, "width_of_hyperbolic_range_eV": 0.0, "absorption_of_a_small_sphere_in_water_um2_per_um3": {"400 to 700 nm": 15, "700 to 1350 nm": 5.6}, "mean_interband_ε2_from_800_to_2500_nm": 31}, "structure": {"cell": {"a": 8.632, "c": 5.859}, "sites": [["Hf", "4d", "1/3", "2/3", 0], ["Hf", "6g", 0.2846, 0, 0.25], ["Ag", "2b", 0, 0, 0], ["Sn", "6g", 0.6225, 0, 0.25]], "relaxed_in": "r²SCAN", "starting_structure": "a calculated one from the Materials Cloud three-dimensional crystals database, as copied in the data set Massive Atomic Diversity"}, "ground_state": {"method": "r²SCAN", "program": "dft", "energy_above_hull_meV_per_atom": 28, "magnetic_order": "none"}, "notes_on_the_results": {"notes": ["The DFT code found the electrons' ground state again for the spectrum, with its own PAW datasets, at the structure that an earlier build had relaxed. The spectrum's ε₁ includes, at each photon energy, the part from the empty bands above those that are summed, and from the atoms' cores where their datasets allow that.", "The free electrons' plasma energy is 2.85 eV (1.7 across c and 4.3 along c). The plasmon is given for light polarised along c, where the crystal conducts best. That polarisation's ε₁ first rises through zero at 1.51 eV, but with an ε₂ of 18 that is too damped to count as a plasmon. The lowest zero that is sharp, or has little loss, is the plasmon at 15.81 eV.", "Up to 8 eV, the mean ε₂ of the transitions between bands has a local peak of 12 at 4.9 eV. For light polarised along c, the ε₂ of the transitions between bands is already over 1 at 0.3 eV, the lowest energy that is looked at, so no onset is given. A clear window, in which it stays under 1 just above the plasmon, is looked for only where the plasmon lies under 5 eV.", "At 633 nm, by axis, ε is 3.6 + 19i across c and −2.2 + 18i along c. Depending on the polarisation, it reflects 50% across c and 54% along c, a contrast of 4 points.", "The absorption of a small sphere of it in water has no strong, clear peak between 0.5 and 5 eV, but rises to 39 μm² per μm³ by 5 eV. The sphere's plasmon needs ε₁ near −3.5 and a small ε₂.", "From 0.35 eV to 1.50 eV, ε₁ is negative for one polarisation and positive for another, and that is the widest of several such stretches. But to count as hyperbolic it has to be larger in size than ε₂ in both, and no such range is 0.05 eV wide. Within that stretch it comes nearest at 1.08 eV, where ε is 10 + 30i across c and −9.2 + 20i along c."]}, "run_times": {"this_property": ["r²SCAN single point with independent-particle optics (18 atoms, 200 k-points, 160 empty bands, k·p interpolation between the k-points): 6.8 min on 16 vCPUs (Intel Xeon)."]}}